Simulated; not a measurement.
{"material": "β-Al₁.₂₅In₀.₂₅Ga₀.₅O₃/β-Al₀.₇₅In₀.₂₅GaO₃ on β-Al₁.₂₅In₀.₂₅Ga₀.₅O₃(001)", "family": "junctions of β-Ga₂O₃'s alloys", "design": {"substrate": "beta-Al1.25In0.25Ga0.5O3", "face": "001", "first": "beta-Al1.25In0.25Ga0.5O3", "second": "beta-Al0.75In0.25GaO3"}, "junction": "β-Al₁.₂₅In₀.₂₅Ga₀.₅O₃/β-Al₀.₇₅In₀.₂₅GaO₃ on β-Al₁.₂₅In₀.₂₅Ga₀.₅O₃(001)", "structure": "β-gallia", "substrate": "β-Al₁.₂₅In₀.₂₅Ga₀.₅O₃", "face": "(001)", "method": {"program": "dft", "version": "0.2.0 for most permittivities and relaxations of superlattices", "settings": "PAW at 520 eV. Each layer is relaxed in r²SCAN as a strained bulk crystal. Its band edges are those of a dielectric-dependent hybrid, which is PBE0 with its share of exact exchange set once to the inverse of the layer's electronic permittivity in r²SCAN. r²SCAN adds the shifts from a finer k-mesh and from spin–orbit coupling. The potentials at the atoms of an r²SCAN superlattice line up the two layers, whose middles are held while the interfaces relax, and the barriers are the mean of its two interfaces'."}, "check_against_measurements": {"summary": "The barrier for electrons was compared with 10 measured junctions of β-(Al,Ga)₂O₃ on β-Ga₂O₃ (Bhuiyan et al., 2020, 2021 and 2023; Wakabayashi et al., 2018), each a valence offset from photoemission plus measured gaps, with up to 52% Al, which was rounded to eighths. Its mean error was 0.07 eV in a value and 0.12 eV in a change between two junctions, but nine of the ten come from one laboratory and are uncertain by 0.15 to 0.2 eV, and four are on (100), which isn't offered here since its calculated value depends by up to 0.2 eV on where the alloy's cell is cut. The barrier for holes, on which the type of alignment rests, failed its check, and the face's effect, alloys with In or more Al, other substrates and the gaps are unchecked.", "properties": {"barrier for electrons": {"bar": "met", "least_change_taken_as_resolved": "0.2 eV"}}, "failed": {"barrier for holes": "an error in a change of 0.133 eV, against a bar of 0.06 and 0.125 for predicting no change"}}, "warnings": "An alloy is one small ordered cell, the interfaces are undoped, and the atoms don't vibrate. Whether a layer could be grown, or would relax its strain, separate or take another structure, is untested.", "definitions": "The barrier for electrons is the second layer's conduction edge less the first's, and that for holes is the first's valence edge less the second's. Of the four methods, the last is the result, and the only one that the check against measurements speaks of. The substrate only sets the lattice in the plane. Strain is positive under tension, against a lattice that in an alloy is interpolated linearly between calculated ones.", "barriers_from_the_first_layer_into_the_second_eV": {"r²SCAN": {"electrons": -0.198, "holes": -0.054}, "HSE06": {"electrons": -0.169, "holes": -0.074}, "dielectric-dependent hybrid": {"electrons": -0.224, "holes": -0.192}, "that hybrid with spin–orbit coupling": {"electrons": -0.224, "holes": -0.192}}, "calculated_alignment": "straddling (type I)", "layers": [{"material": "β-Al₁.₂₅In₀.₂₅Ga₀.₅O₃", "is_an_ordered_model_of_an_alloy": true, "strains_along_the_cell_vectors_in_the_plane_percent": [0.0, 0.0], "principal_strains_in_the_plane_percent": [0.0, 0.0], "strain_along_the_growth_percent": 0.24, "mean_bonds_A": {"In–O": 2.127, "Al–O": 1.951, "Al–O in tetrahedra": 1.783, "Ga–O in tetrahedra": 1.837}, "electronic_permittivity_r2scan": 3.31, "share_of_exact_exchange": 0.302, "orbitals_of_the_edges_r2scan": {"valence": {"O 2p": 0.978, "Al 3p": 0.013}, "conduction": {"O 2s": 0.277, "O 2p": 0.115, "In 5s": 0.178, "In 5p": 0.007, "Al 3s": 0.153, "Al 3p": 0.015, "Ga 4s": 0.251}}, "gap_eV": {"r²SCAN": 3.63, "HSE06": 4.727, "dielectric-dependent hybrid": 5.996, "that hybrid with spin–orbit coupling": 5.997}, "structure_before_relaxing_A": {"symbols": ["O", "O", "O", "O", "O", "O", "O", "O", "O", "O", "O", "O", "In", "Al", "Al", "Al", "Al", "Ga", "Al", "Ga"], "cell": [[12.157, 0.0, 0.0], [0.0, 3.005, 0.0], [-1.338045, 0.0, 5.584952]], "positions": [[1.85872, 0.0, 0.614345], [7.93722, 1.5025, 0.614345], [5.685994, 0.0, 1.435333], [11.764494, 1.5025, 1.435333], [9.469113, 0.0, 2.440624], [3.390613, 1.5025, 2.440624], [1.349842, 0.0, 3.144328], [7.428342, 1.5025, 3.144328], [5.132961, 0.0, 4.149619], [-0.945539, 1.5025, 4.149619], [8.960235, 0.0, 4.970607], [2.881735, 1.5025, 4.970607], [7.603474, 0.0, 1.753675], [1.524974, 1.5025, 1.753675], [3.215481, 0.0, 3.831277], [9.293981, 1.5025, 3.831277], [10.788571, 0.0, 1.144915], [4.710071, 1.5025, 1.144915], [0.030384, 0.0, 4.440037], [6.108884, 1.5025, 4.440037]]}, "structure_after_relaxing_A": {"symbols": ["O", "O", "O", "O", "O", "O", "O", "O", "O", "O", "O", "O", "In", "Al", "Al", "Al", "Al", "Ga", "Al", "Ga"], "cell": [[12.157, 0.0, 0.0], [0.0, 3.005, 0.0], [-1.33636, 0.0, 5.598608]], "positions": [[1.781895, 0.0, 0.632279], [8.02589, 1.5025, 0.440901], [5.528732, -0.0, 1.351155], [11.791018, 1.5025, 1.472352], [9.675815, -0.0, 2.553609], [3.253768, 1.5025, 2.416206], [1.29889, -0.0, 3.162443], [7.54991, 1.5025, 3.334275], [4.990582, 0.0, 4.053315], [-0.838173, 1.5025, 4.232874], [9.197922, 0.0, 5.073913], [2.820549, 1.5025, 4.861966], [7.615483, -0.0, 1.792158], [1.451341, 1.5025, 1.772795], [3.123302, 0.0, 3.749838], [9.462925, 1.5025, 3.955941], [10.890928, 0.0, 1.213238], [4.523482, 1.5025, 1.050458], [0.057184, 0.0, 4.491471], [6.00496, 1.5025, 4.37489]]}}, {"material": "β-Al₀.₇₅In₀.₂₅GaO₃", "is_an_ordered_model_of_an_alloy": true, "strains_along_the_cell_vectors_in_the_plane_percent": [-0.9, -1.05], "principal_strains_in_the_plane_percent": [-1.05, -0.9], "strain_along_the_growth_percent": 0.78, "mean_bonds_A": {"In–O": 2.128, "Al–O": 1.942, "Ga–O in tetrahedra": 1.843}, "electronic_permittivity_r2scan": 3.49, "share_of_exact_exchange": 0.286, "orbitals_of_the_edges_r2scan": {"valence": {"O 2p": 0.978, "Ga 4p": 0.006}, "conduction": {"O 2s": 0.294, "O 2p": 0.074, "In 5s": 0.155, "Al 3s": 0.12, "Ga 4s": 0.341, "Ga 4p": 0.011}}, "gap_eV": {"r²SCAN": 3.378, "HSE06": 4.485, "dielectric-dependent hybrid": 5.58, "that hybrid with spin–orbit coupling": 5.581}, "structure_before_relaxing_A": {"symbols": ["O", "O", "O", "O", "O", "O", "O", "O", "O", "O", "O", "O", "In", "Al", "Al", "Al", "Ga", "Ga", "Ga", "Ga"], "cell": [[12.157, 0.0, 0.0], [0.0, 3.005, 0.0], [-1.351052, 0.0, 5.665421]], "positions": [[1.857289, 0.0, 0.623196], [7.935789, 1.5025, 0.623196], [5.682652, 0.0, 1.456013], [11.761152, 1.5025, 1.456013], [9.463429, 0.0, 2.475789], [3.384929, 1.5025, 2.475789], [1.342519, 0.0, 3.189632], [7.421019, 1.5025, 3.189632], [5.123296, 0.0, 4.209408], [-0.955204, 1.5025, 4.209408], [8.948659, 0.0, 5.042224], [2.870159, 1.5025, 5.042224], [7.59939, 0.0, 1.778942], [1.52089, 1.5025, 1.778942], [3.206558, 0.0, 3.886479], [9.285058, 1.5025, 3.886479], [10.785904, 0.0, 1.161411], [4.707404, 1.5025, 1.161411], [0.020044, 0.0, 4.50401], [6.098544, 1.5025, 4.50401]]}, "structure_after_relaxing_A": {"symbols": ["O", "O", "O", "O", "O", "O", "O", "O", "O", "O", "O", "O", "In", "Al", "Al", "Al", "Ga", "Ga", "Ga", "Ga"], "cell": [[12.157, 0.0, 0.0], [0.0, 3.005, 0.0], [-1.362934, 0.0, 5.67598]], "positions": [[1.874632, 0.0, 0.692847], [8.018906, 1.5025, 0.462332], [5.494703, -0.0, 1.353203], [11.857566, 1.5025, 1.496839], [9.598477, 0.0, 2.613393], [3.287942, 1.5025, 2.476774], [1.341885, -0.0, 3.176107], [7.497451, 1.5025, 3.360333], [4.994029, -0.0, 4.127069], [-0.93064, 1.5025, 4.27848], [9.098321, 0.0, 5.086892], [2.809851, 1.5025, 4.920601], [7.55983, 0.0, 1.809657], [1.49559, 1.5025, 1.827796], [3.146916, -0.0, 3.808212], [9.389243, 1.5025, 3.983638], [10.843304, 0.0, 1.210667], [4.489943, 1.5025, 1.047166], [0.071847, 0.0, 4.569894], [6.000859, 1.5025, 4.457896]]}}], "superlattice": {"thicknesses_A": {"β-Al₀.₇₅In₀.₂₅GaO₃": 14.2, "β-Al₁.₂₅In₀.₂₅Ga₀.₅O₃": 14.0}, "atoms_held": [1, 4, 7, 10, 13, 16, 19, 21, 23, 25, 26, 28, 31, 34, 37, 39, 41, 44, 46, 48, 51, 53, 54, 56, 58, 60, 63, 66, 69, 72, 75, 78, 80, 82, 85, 88, 91, 93, 95, 98], "structure_before_relaxing_A": {"symbols": ["O", "O", "O", "O", "O", "O", "O", "O", "O", "O", "O", "O", "O", "O", "O", "O", "O", "O", "O", "O", "O", "O", "O", "O", "O", "O", "O", "O", "O", "O", "In", "In", "In", "Al", "Al", "Al", "Al", "Al", "Al", "Al", "Ga", "Ga", "Ga", "Ga", "Ga", "Ga", "Ga", "Ga", "Ga", "Ga", "O", "O", "O", "O", "O", "O", "O", "O", "O", "O", "O", "O", "O", "O", "O", "O", "O", "O", "O", "O", "O", "O", "O", "O", "O", "O", "O", "O", "O", "O", "In", "In", "Al", "Al", "Al", "Al", "Al", "Al", "Al", "Al", "Al", "Al", "Ga", "Ga", "Al", "Al", "Al", "Ga", "Ga", "Ga"], "cell": [[12.157, 0.0, 0.0], [0.0, 3.005, 0.0], [5.408765, 0.0, 28.18647]], "positions": [[1.874632, 0.0, 0.692847], [12.668698, 0.0, 6.368827], [11.305764, 0.0, 12.044807], [8.018906, 1.5025, 0.462332], [6.655972, 1.5025, 6.138312], [5.293038, 1.5025, 11.814292], [5.494703, 0.0, 1.353203], [4.131769, 0.0, 7.029183], [2.768835, 0.0, 12.705163], [11.857566, 1.5025, 1.496839], [10.494632, 1.5025, 7.172819], [9.131698, 1.5025, 12.848799], [9.598477, 0.0, 2.613393], [8.235543, 0.0, 8.289373], [6.872609, 0.0, 13.965353], [3.287942, 1.5025, 2.476774], [1.925008, 1.5025, 8.152754], [12.719074, 1.5025, 13.828734], [1.341885, 0.0, 3.176107], [12.135951, 0.0, 8.852087], [7.497451, 1.5025, 3.360333], [6.134517, 1.5025, 9.036313], [4.994029, 0.0, 4.127069], [3.631095, 0.0, 9.803049], [11.22636, 1.5025, 4.27848], [9.863426, 1.5025, 9.95446], [9.098321, 0.0, 5.086892], [7.735387, 0.0, 10.762872], [2.809851, 1.5025, 4.920601], [13.603917, 1.5025, 10.596581], [7.55983, 0.0, 1.809657], [6.196896, 0.0, 7.485637], [4.833962, 0.0, 13.161617], [1.49559, 1.5025, 1.827796], [12.289656, 1.5025, 7.503776], [10.926722, 1.5025, 13.179756], [3.146916, 0.0, 3.808212], [13.940982, 0.0, 9.484192], [9.389243, 1.5025, 3.983638], [8.026309, 1.5025, 9.659618], [10.843304, 0.0, 1.210667], [9.48037, 0.0, 6.886647], [8.117436, 0.0, 12.562627], [4.489943, 1.5025, 1.047166], [3.127009, 1.5025, 6.723146], [13.921075, 1.5025, 12.399126], [12.228847, 0.0, 4.569894], [10.865913, 0.0, 10.245874], [6.000859, 1.5025, 4.457896], [4.637925, 1.5025, 10.133876], [9.86338, 0.0, 17.621533], [8.52702, 0.0, 23.220141], [3.950375, 1.5025, 17.430155], [14.771015, 1.5025, 23.028763], [13.610217, 0.0, 18.340409], [12.273857, 0.0, 23.939017], [7.715503, 1.5025, 18.461606], [6.379143, 1.5025, 24.060214], [5.6003, 0.0, 19.542863], [16.42094, 0.0, 25.141471], [11.335253, 1.5025, 19.40546], [9.998893, 1.5025, 25.004068], [10.716735, 0.0, 14.553089], [9.380375, 0.0, 20.151697], [8.044015, 0.0, 25.750305], [4.810755, 1.5025, 14.724921], [15.631395, 1.5025, 20.323529], [14.295035, 1.5025, 25.922137], [14.408427, 0.0, 15.443961], [13.072067, 0.0, 21.042569], [11.735707, 0.0, 26.641177], [8.579672, 1.5025, 15.62352], [7.243312, 1.5025, 21.222128], [5.906952, 1.5025, 26.820736], [6.458767, 0.0, 16.464559], [5.122407, 0.0, 22.063167], [15.943047, 0.0, 27.661775], [12.238394, 1.5025, 16.252612], [10.902034, 1.5025, 21.85122], [9.565674, 1.5025, 27.449828], [15.696968, 0.0, 18.781412], [14.360608, 0.0, 24.38002], [9.532826, 1.5025, 18.762049], [8.196466, 1.5025, 24.360657], [12.541147, 0.0, 15.140484], [11.204787, 0.0, 20.739092], [9.868427, 0.0, 26.3377], [6.72377, 1.5025, 15.346587], [5.38741, 1.5025, 20.945195], [16.20805, 1.5025, 26.543803], [6.815413, 0.0, 18.202492], [5.479053, 0.0, 23.8011], [12.604967, 1.5025, 18.039712], [11.268607, 1.5025, 23.63832], [9.475029, 0.0, 15.882117], [8.138669, 0.0, 21.480725], [6.802309, 0.0, 27.079333], [3.265805, 1.5025, 15.765536], [14.086445, 1.5025, 21.364144], [12.750085, 1.5025, 26.962752]]}, "structure_after_relaxing_A": {"symbols": ["O", "O", "O", "O", "O", "O", "O", "O", "O", "O", "O", "O", "O", "O", "O", "O", "O", "O", "O", "O", "O", "O", "O", "O", "O", "O", "O", "O", "O", "O", "In", "In", "In", "Al", "Al", "Al", "Al", "Al", "Al", "Al", "Ga", "Ga", "Ga", "Ga", "Ga", "Ga", "Ga", "Ga", "Ga", "Ga", "O", "O", "O", "O", "O", "O", "O", "O", "O", "O", "O", "O", "O", "O", "O", "O", "O", "O", "O", "O", "O", "O", "O", "O", "O", "O", "O", "O", "O", "O", "In", "In", "Al", "Al", "Al", "Al", "Al", "Al", "Al", "Al", "Al", "Al", "Ga", "Ga", "Al", "Al", "Al", "Ga", "Ga", "Ga"], "cell": [[12.157, 0.0, 0.0], [0.0, 3.005, 0.0], [5.408765, 0.0, 28.18647]], "positions": [[1.831134, 0.0, 0.649396], [12.668698, 0.0, 6.368827], [11.294289, 0.0, 12.050916], [8.022843, 1.5025, 0.468866], [6.655972, 1.5025, 6.138312], [5.300002, 1.5025, 11.815164], [5.504613, 0.0, 1.36534], [4.131769, 0.0, 7.029183], [2.775706, 0.0, 12.704981], [11.851006, 1.5025, 1.525899], [10.494632, 1.5025, 7.172819], [9.127573, 1.5025, 12.832146], [9.597131, 0.0, 2.621811], [8.235543, 0.0, 8.289373], [6.894275, 0.0, 13.974078], [3.280059, 1.5025, 2.464371], [1.925008, 1.5025, 8.152754], [12.702796, 1.5025, 13.819265], [1.342663, 0.0, 3.172919], [12.135951, 0.0, 8.852087], [7.498683, 1.5025, 3.364924], [6.134517, 1.5025, 9.036313], [4.990389, 0.0, 4.125058], [3.631095, 0.0, 9.803049], [11.224177, 1.5025, 4.287212], [9.863426, 1.5025, 9.95446], [9.098321, 0.0, 5.086892], [7.730626, 0.0, 10.757976], [2.809851, 1.5025, 4.920601], [13.603307, 1.5025, 10.598142], [7.567218, 0.0, 1.81625], [6.196896, 0.0, 7.485637], [4.850949, 0.0, 13.166699], [1.49406, 1.5025, 1.803553], [12.289656, 1.5025, 7.503776], [10.91341, 1.5025, 13.183384], [3.138294, 0.0, 3.807337], [13.940982, 0.0, 9.484192], [9.390084, 1.5025, 3.989617], [8.026309, 1.5025, 9.659618], [10.849305, 0.0, 1.231093], [9.48037, 0.0, 6.886647], [8.116134, 0.0, 12.553655], [4.503805, 1.5025, 1.061839], [3.127009, 1.5025, 6.723146], [13.923497, 1.5025, 12.400583], [12.228847, 0.0, 4.569894], [10.86578, 0.0, 10.248754], [6.000859, 1.5025, 4.457896], [4.63884, 1.5025, 10.135579], [9.859588, 0.0, 17.615987], [8.52702, 0.0, 23.220141], [3.955361, 1.5025, 17.432216], [14.771015, 1.5025, 23.028763], [13.610217, 0.0, 18.340409], [12.270161, 0.0, 23.938919], [7.715503, 1.5025, 18.461606], [6.377948, 1.5025, 24.066293], [5.6003, 0.0, 19.542863], [16.422196, 0.0, 25.135289], [11.335253, 1.5025, 19.40546], [10.002966, 1.5025, 25.008881], [10.736961, 0.0, 14.556855], [9.380375, 0.0, 20.151697], [8.046828, 0.0, 25.756437], [4.79647, 1.5025, 14.71311], [15.631395, 1.5025, 20.323529], [14.290092, 1.5025, 25.91438], [14.418945, 0.0, 15.446425], [13.072067, 0.0, 21.042569], [11.745129, 0.0, 26.656018], [8.577485, 1.5025, 15.606309], [7.243312, 1.5025, 21.222128], [5.912449, 1.5025, 26.84401], [6.450599, 0.0, 16.470508], [5.122407, 0.0, 22.063167], [15.917014, 0.0, 27.610506], [12.24957, 1.5025, 16.255578], [10.902034, 1.5025, 21.85122], [9.570026, 1.5025, 27.455181], [15.696968, 0.0, 18.781412], [14.351374, 0.0, 24.377909], [9.532826, 1.5025, 18.762049], [8.197723, 1.5025, 24.366377], [12.562057, 0.0, 15.147376], [11.204787, 0.0, 20.739092], [9.875964, 0.0, 26.344569], [6.711009, 1.5025, 15.351025], [5.38741, 1.5025, 20.945195], [16.216397, 1.5025, 26.517616], [6.815411, 0.0, 18.205633], [5.479053, 0.0, 23.8011], [12.605971, 1.5025, 18.041918], [11.268607, 1.5025, 23.63832], [9.475242, 0.0, 15.872226], [8.138669, 0.0, 21.480725], [6.817006, 0.0, 27.10103], [3.26931, 1.5025, 15.768678], [14.086445, 1.5025, 21.364144], [12.762289, 1.5025, 26.980385]]}}, "run_times": ["r²SCAN relaxation of a strained layer in the DFT code, 2 runs (20 atoms): 47 to 60 s each on 16 vCPUs (AMD EPYC).", "r²SCAN bands and permittivity of a strained layer in the DFT code, 2 runs (20 atoms): 125 to 175 s each on 16 vCPUs (AMD EPYC, Intel Xeon).", "r²SCAN, HSE06, dielectric-dependent hybrid and spin–orbit levels of a strained layer in the DFT code, 2 runs (20 atoms): 77 to 163 s each on 16 vCPUs (AMD EPYC, Intel Xeon).", "r²SCAN relaxation of the superlattice (100 atoms): 121 s on 16 vCPUs (Intel Xeon)."]}